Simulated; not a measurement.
{"formula": "Y2Cu2Sn3", "space_group": "Cmcm", "property": "relaxed structure and formation energy", "method": {"name": "r²SCAN", "program": "dft", "known_error": "On alloys and other crystals with few anions or none in our tests, it missed measured formation enthalpies by 0.05 eV per atom and volumes by 1.5% on average. Its competing phases and elements may have used any of our builds. Put on one zero, their energies agreed within 0.13 meV per atom in nine of ten, but about one magnetic run in fifty ended in another state."}, "notes": ["A learned potential took the relaxation's first steps, and DFT finished it. No distortion of lower symmetry was looked for, except any that an order of spins or orbitals brings, so the crystal may be unstable against one.", "The values with spin–orbit coupling rest on a further run, with no atom moved. All the others leave it out.", "The hull is built from a list of measured and predicted phases of these elements, in the same method. Most of those were relaxed by a learned potential and then loosely by DFT, which in a few left the potential's cell as it was.", "In our tests the cohesive energies of 22 transition metals missed by 0.4 eV per atom on average, and a compound carries its elements' errors in proportion.", "The states at the Fermi level are averaged over about 0.1 eV.", "A label such as Y1 counts that element's sites, in the structure's order.", "The formation energy is relative to hcp Y (ferromagnetic in r²SCAN, unlike the real metal; the moments lower that metal by about 40 meV per Y atom), fcc Cu and grey Sn.", "Our list of phases has no other structure of this formula, so none was compared.", "r²SCAN puts grey tin, the reference for Sn, about 0.1 eV per atom too far below white tin, the metal (against the real difference in Mehl et al., arXiv:2010.07168). So a metal's formation energy can be about 0.1 eV too high for each Sn atom, as our fit to measured intermetallics also finds, with a wide scatter. That changes its energy above the hull only where elemental Sn is a competing phase."], "structure": {"cell": {"a": 4.502, "b": 19.343, "c": 7.05}, "sites": [["Y", "4c", 0, 0.0407, 0.25], ["Y", "4c", 0, 0.8395, 0.25], ["Cu", "8f", 0, 0.2966, 0.5549], ["Sn", "4c", 0, 0.2143, 0.25], ["Sn", "8f", 0, 0.4272, 0.0451]], "relaxed_in": "r²SCAN", "before_relaxation": {"source": "a guess, made by putting other elements into a known structure and scaling its cell", "space_group": "Cmcm", "cell": {"a": 4.583, "b": 19.242, "c": 6.956}, "sites": [["Y", "4c", 0, 0.0442, 0.25], ["Y", "4c", 0, 0.8374, 0.25], ["Cu", "8f", 0, 0.3036, 0.566], ["Sn", "4c", 0, 0.2191, 0.25], ["Sn", "8f", 0, 0.4296, 0.0509]]}}, "values": {"formation_energy_eV_per_atom": -0.539, "energy_above_hull_meV_per_atom": 46, "cohesive_energy_eV_per_atom": 4.23, "band_gap_eV": 0.0, "states_at_fermi_level_per_eV_per_atom": 0.28, "unenhanced_sommerfeld_coefficient_mJ_per_K2_per_mol_of_atoms": 0.67, "density_g_per_cm3": 7.15, "volume_Å3_per_atom": 21.93, "magnetic_order": "none", "formation_energy_with_spin_orbit_eV_per_atom": -0.539, "band_gap_with_spin_orbit_eV": 0.0, "states_at_fermi_level_with_spin_orbit_per_eV_per_atom": 0.29, "dimensions_of_bonding": 3, "is_polar": false, "nearest_neighbours_Å": {"Cu–Sn": 2.62, "Y–Cu": 2.97, "Y–Sn": 3.13}, "neighbours": {"Y1": "9 Sn (4 at 3.13, 1 at 3.36 and 4 at 3.46 Å)", "Y2": "6 Cu (2 at 2.97 and 4 at 3.22 Å) and 6 Sn (4 at 3.17 and 2 at 3.31 Å) [2 more Sn at 3.68 Å]", "Cu": "4 Sn (1 at 2.62, 2 at 2.65 and 1 at 2.67 Å), 3 Cu (1 at 2.75 and 2 at 2.99 Å) and 3 Y (1 at 2.97 and 2 at 3.22 Å)", "Sn1": "6 Cu (4 at 2.65 and 2 at 2.67 Å) and 3 Y (2 at 3.31 and 1 at 3.36 Å) [2 more Y at 3.68 Å]", "Sn2": "1 Cu at 2.62 Å, 2 Sn at 2.89 Å and 6 Y (2 at 3.13, 2 at 3.17 and 2 at 3.46 Å)"}, "shortest_distances_of_other_pairs_Å": {"Y–Y": 3.86}, "lowest_mixture_of_other_formulas": [{"formula": "YCuSn", "space_group": "F-43m", "share_of_atoms": 0.857, "formation_energy_eV_per_atom": -0.681, "structure_is_from": "our own calculations"}, {"formula": "Sn", "share_of_atoms": 0.143}], "energy_above_that_mixture_meV_per_atom": 46}, "notes_on_the_results": {"notes": ["No lower state came from starting with parallel spins.", "Its electrons could fill whole bands, but these overlap the next by at least 0.80 eV."]}, "run_times": {"relaxation_and_ground_state": ["The learned potential PET-MAD, first guess at the structure, which DFT may not use (14 atoms): 10 s on 4 vCPUs (AMD EPYC).", "r²SCAN single point, 2 runs (14 atoms): 19 s (135 k-points, light settings) and 25 s (36 k-points, spin-polarised) on 4 vCPUs (Intel Xeon).", "r²SCAN single point, 3 runs (14 atoms): from 9 s (135 k-points, spin-polarised, light settings) to 22 s (360 k-points) on 16 vCPUs, summing to 45 s.", "r²SCAN relaxation, 2 runs (14 atoms): 10 s (120 k-points, 6 steps) and 16 s (360 k-points, 4 steps) on 16 vCPUs (AMD EPYC).", "r²SCAN single point with band energies (14 atoms, 162 k-points, bands at 166 k-points): 16 s on 16 vCPUs (AMD EPYC).", "r²SCAN single point with density of states (14 atoms, 80 k-points, 640-point k-mesh for the density of states): 11 s on 16 vCPUs (AMD EPYC).", "r²SCAN+SOC single point with density of states (14 atoms, 80 k-points, 640-point k-mesh for the density of states): 2.4 min on 16 vCPUs (Intel Xeon).", "Together these used 69 vCPU-minutes."]}}